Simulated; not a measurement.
{"formula": "YAgSb2", "space_group": "P4/nmm", "property": "Seebeck coefficient against doping and temperature", "of": {"carriers": "holes"}, "method": {"name": "Boltzmann equation at a constant relaxation time, on HSE06's bands with spin–orbit coupling, as our own script fitted them to its levels and r²SCAN's", "program": "The DFT code and BoltzTraP2 26.3.1", "known_error": "In our tests on five undoped semimetals at 300 K, it had the wrong sign in two, and missed the measured coefficients by 8 to 79 μV/K, while it gave another, Fe₂VAl, a false gap of about 1 eV. In later tests with the DFT code on ScAs and WSi₂, whose bands overlap by over 1 eV, it had the right signs, and missed their small coefficients by up to 7 μV/K. Our only test on a doped crystal whose bands overlap by over 0.1 eV in r²SCAN was Cu₃SbSe₄, which is really a semiconductor, and there it missed measured coefficients by up to 370 μV/K."}, "notes": ["Each mass is that of one parabolic band with as many holes and the same conductivity or Seebeck coefficient. Those are of the holes alone, and count the undoped crystal's own among them.", "The values without an axis are for grains of all orientations side by side.", "While one sign of carrier conducts, the coefficient depends on how the relaxation time changes with energy, and not on its length. The second set of values has scattering in proportion to the density of states, which in doped crystals missed measurements by more, nearly always falling short, and sometimes had the wrong sign. Among undoped semimetals it had the measured sign in CoSi, NbP, NbAs, TaAs and ScAs, but on r²SCAN's bands not in Fe₂VAl.", "Doping only moves the Fermi level in the static crystal's bands, which is crude at 10²¹ per cm³. Phonon drag and polarons are left out, and whether the crystal can be so doped or so heated isn't calculated."], "caution": "Some of these results are doubtful; see the notes after them.", "values": {"seebeck_coefficient_microvolt_per_K": null}, "structure": {"origin_choice": 2, "cell": {"a": 4.289, "c": 10.705}, "sites": [["Y", "2c", 0.25, 0.25, 0.2675], ["Ag", "2a", 0.75, 0.25, 0], ["Sb", "2b", 0.75, 0.25, 0.5], ["Sb", "2c", 0.25, 0.25, 0.8197]], "relaxed_in": "r²SCAN", "starting_structure": "a calculated one from the Materials Project"}, "ground_state": {"method": "r²SCAN", "program": "dft", "energy_above_hull_meV_per_atom": 0, "magnetic_order": "none"}, "notes_on_the_results": {"notes": ["The interpolation misses further points by about 15 meV, which is more than our check allows. So the figures are only a guide, and aren't counted as this crystal's values.", "The bands are r²SCAN's, corrected by a fit to HSE06's own levels at 40 k-points. Near the edges the fit misses a point that is left out of it by about 5 meV, on average.", "The bands have an overlap of 1.03 eV, against an overlap of 1.00 eV in r²SCAN with spin–orbit coupling. A narrow gap or an overlap can change much with the method, and these results with it. HSE06 was made self-consistent on a thin k-mesh, which can widen a narrow gap by about 0.05 eV.", "Within 0.3 eV of their top, the valence bands have maxima at Z (one valley). Valleys with a barrier of under 15 meV between them count as one.", "BoltzTraP2 interpolated the bands from 644 k-points that symmetry leaves distinct, and misses further points in and around the overlap by about 15 meV.", "If the real crystal has a gap, even HSE06 may leave it too narrow or closed, since the structure was relaxed without one, which can move the bonds that set it.", "The undoped crystal's own electrons and holes change the coefficient by 10 μV/K or more up to 10²¹ per cm³ at 300 K, up to 10²¹ at 600 K and up to 10²¹ at 900 K, and the second set's often at heavier doping and lower temperature too. Those values, of which some even have their sign reversed, hang on the overlap, and on giving electrons and holes the same relaxation time.", "The undoped values hang on the overlap, and the coefficient above all on the assumption that electrons and holes have the same relaxation time.", "No doping that was calculated gives the coefficient the carriers' own sign, so they have no power factor."]}, "run_times": {"this_property": ["r²SCAN+SOC single point with band energies, 12 runs (8 atoms, 256 k-points): from 13 s (bands at 6 k-points) to 30 s (bands at 87 k-points) on 16 vCPUs (AMD EPYC), summing to 4.3 min.", "Gaussian-process model of a hybrid's correction to the bands, 3 runs: 2 s each on 4 vCPUs (AMD EPYC), summing to 6 s.", "HSE06+SOC single point with band energies, 2 runs (8 atoms, 16 k-points, light settings): 8.0 min (bands at 15 k-points) and 8.8 min (bands at 19 k-points) on 16 vCPUs (AMD EPYC).", "BoltzTraP2, band interpolation and Boltzmann transport (8 atoms, 10 bands, 644 irreducible k-points): 14 s on 4 vCPUs (AMD EPYC).", "BoltzTraP2, band interpolation and search for valleys (8 atoms, 10 bands, 644 irreducible k-points): 12 s on 4 vCPUs (AMD EPYC).", "Together these used 5.7 vCPU-hours."]}}